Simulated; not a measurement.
{"formula": "PtO2", "space_group": "P-3m1", "property": "band gap under pressure", "method": {"name": "r²SCAN+rVV10, from cells of slightly less and more volume with the shape and atoms relaxed, at 0 K", "program": "dft", "known_error": "In our tests of r²SCAN on nine mostly stiff crystals without moments, the gap's dE/d ln V was on average 1.0 eV from the measured one and its dE/dP 7 meV per GPa, though a soft crystal's error per GPa can be many times that."}, "notes": ["Its molecules, chains or layers are only weakly bound to one another, so the modulus, and any slope per GPa, is rough.", "The slopes leave out spin–orbit coupling, which can change them.", "The remaining notes are on the crystal's structure and ground state.", "A real form can lie above another if it is made at high pressure or temperature. DFT can also misrank two forms, as r²SCAN puts rutile above anatase, and hcp Co above bcc.", "In our tests on compounds of Rh, Ir, Pd, Pt or Au with oxygen or a halogen, the gap in r²SCAN+rVV10 was typically 30 to 50% narrower than HSE06's, which may itself be too wide."], "caution": "Some of these results are doubtful; see the notes after them.", "values": {"gap_slope_with_pressure_meV_per_GPa": -5.3, "gap_slope_with_log_volume_eV": 0.3, "least_direct_gap_slope_with_log_volume_eV": -0.53, "hydrostatic_bulk_modulus_GPa": 56.3}, "measured": ["Measured on PtO2 (Pa-3): bulk modulus 314 GPa."], "structure": {"cell": {"a": 3.122, "c": 4.024}, "sites": [["Pt", "1a", 0, 0, 0], ["O", "2d", "1/3", "2/3", 0.2308]], "relaxed_in": "r²SCAN+rVV10", "starting_structure": "a calculated one from the Materials Project"}, "ground_state": {"method": "r²SCAN+rVV10", "program": "dft", "energy_above_hull_meV_per_atom": 69, "band_gap_eV": 1.67, "band_gap_with_spin_orbit_eV": 1.7, "magnetic_order": "none"}, "notes_on_the_results": {"notes": ["With 2% less and more volume (steps of 0.02 in ln V), and the shape and atoms relaxed, the pressure changes by +1.26 and −1.00 GPa, which is a bulk modulus of 56.3 GPa. Each 1% of volume changes a by 0.03% and c by 0.94%.", "The r²SCAN+rVV10 gap changes by −4 meV when squeezed and by +7 meV when stretched, so dE/d ln V is 0.30 eV and dE/dP is −5.3 meV per GPa.", "The least direct gap changes by +14 meV when squeezed and by −8 meV when stretched, so its dE/d ln V is −0.53 eV and its dE/dP is 9.5 meV per GPa. The two sides differ, so that slope is rough.", "A slope of under 1 eV in the volume is within the method's error, so even its sign is unsure.", "The remaining notes are on the crystal's structure and ground state.", "The crystal lies 69 meV per atom above another structure of this formula, a measured one (COD 1530633) in space group Pnnm."]}, "run_times": {"this_property": ["r²SCAN+rVV10 relaxation in a fixed cell, 5 runs (3 atoms, 1,152 k-points): from 6 s (1 step) to 8 s (3 steps) on 4 vCPUs (AMD EPYC), summing to 35 s.", "r²SCAN+rVV10 single point with band energies, 3 runs (3 atoms, 288 k-points, bands at 79 k-points): 4 to 5 s each on 4 vCPUs (AMD EPYC), summing to 14 s.", "Together these used 3.3 vCPU-minutes."]}}